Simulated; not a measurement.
{"formula": "UO2", "space_group": "Fm-3m", "property": "relaxed structure and ground state", "method": {"name": "MS2", "program": "VASP 6.6.1", "in_general": "The crystal is relaxed with density functional theory in VASP, a plane-wave PAW code, using MS2, a meta-GGA functional, with spin. DFT starts from a learned potential's guess (PET-MAD or PET-OMat) where that lies near the starting structure, and from the starting structure too where the guess goes far. A few collinear magnetic orders are tried wherever a moment survives, and the relaxation keeps the starting symmetry unless such an order lowers it. All this is at 0 K, for perfectly ordered crystals, without zero-point energy, spin–orbit coupling, a Hubbard U or long-range dispersion forces. VASP gives the energies, forces and stresses, and our own optimiser moves the atoms and the cell, with the stress corrected for the finite cutoff. In our tests, runs on one structure settled in states up to 0.17 eV per atom apart, and volumes were up to 8% too small.", "caveats": ["The moments on uranium are the spins alone, without the orbital moment, which opposes the spin and is usually as large or larger. The real moments on uranium, and their order, may be quite different, or they may vanish."]}, "notes": ["The moments on uranium are the spins alone, without the orbital moment, which opposes the spin and is usually as large or larger. The real moments on uranium, and their order, may be quite different, or they may vanish.", "Uranium has no stable isotope, so this crystal is radioactive."], "caution": "Some of these results are doubtful; see the notes after them.", "values": {"volume_Å3_per_atom": 13.27, "density_g_per_cm3": 11.27, "formation_energy_eV_per_atom": -3.236, "band_gap_eV": 0.5, "least_direct_gap_eV": 0.71, "magnetic_order": "antiferromagnetic", "net_spin_moment_μB_per_formula_unit": 0.0, "largest_atomic_spin_moment_μB": 1.61}, "structure": {"cell": {"a": 5.42}, "sites": [["U", "4a", 0, 0, 0], ["O", "8c", 0.25, 0.25, 0.25]], "relaxed_in": "MS2", "starting_structure": "a measured one from the Crystallography Open Database", "before_relaxation": {"space_group": "Fm-3m", "cell": {"a": 5.468}, "sites": [["U", "4a", 0, 0, 0], ["O", "8c", 0.25, 0.25, 0.25]]}}, "measured": ["Measured at an unlisted temperature: a = 5.468 Å (Wyckoff, Crystal Structures, volume 1, 1963; COD 9009049). The relaxed volume is 2.6% smaller."], "notes_on_the_results": {"notes": ["Relaxed UO₂: space group Fm-3m, 3 atoms in the primitive cell, 13.27 Å³ per atom, 11.27 g/cm³", "Neighbours: U has 8 O at 2.35 Å [UO₈ cube]. O has 4 U at 2.35 Å. The shortest U–U distance is 3.83 Å.", "Formation energy: −3.236 eV per atom, from α-U (space group Cmcm) and O₂ molecules.", "Magnetism: undecided, since the states that were compared may fill their orbitals differently. The results here are for the one that ends lowest, which is antiferromagnetic, with no net moment. Spins are opposed in half of the U–U pairs at 3.83 Å and in all at 5.42 Å. The spins form alternating (111) layers, 3.1 Å apart. The moments within atomic spheres, whose radii are about 0.4 of each atom's shortest bond and so grow with it, are U ±1.61, O ±0.04 μB.", "This is the lowest state found from 14 collinear starts. On the structure to which parallel spins first relaxed, rougher runs with fewer k-points give the states these energies in meV per U, by the share of U–U pairs that are opposed: this order (half at 3.79 Å and all at 5.36 Å), −109; 2/3 at 3.79 Å and 1/3 at 5.36 Å, −66; parallel, 0; 2/3 at 3.79 Å and none at 5.36 Å, +44. With each relaxed and with the full k-points, this state lies 42 meV per U below parallel spins. The list leaves out further states, from +81 up. In the list, the states at 0 and +44 are metals.", "The starting symmetry leaves electrons in a partly filled degenerate level, which this order's lower symmetry splits. Parallel spins weren't found with it split alike, so the difference between the two isn't a coupling of spins alone, and isn't counted as one.", "Spin–orbit coupling, which is left out here, splits an f shell's levels by itself, so the real crystal may have no such gain and no such distortion.", "This order strains the crystal by up to 1.5% and shifts atoms by up to 0.03 Å, which is averaged out in the structure above. Before that averaging, U has 8 O (6 at 2.33 and 2 at 2.41 Å).", "The list is from before parallel spins gained 114 meV per U, so its differences hold much of that gain, and aren't couplings of the spins.", "Band gap (MS2): 0.50 eV, indirect. The least direct gap is 0.71 eV. That is in the zone of the magnetic cell, which is twice as large as the crystal's primitive cell and folds its bands. But MS2 puts the filled 5f levels of uranium too high and the empty ones too low, so the real gap may be much wider."], "on_the_method": {"caveats": ["The least direct gap is 0.71 eV. That is in the zone of the magnetic cell, which is twice as large as the crystal's primitive cell and folds its bands. But MS2 puts the filled 5f levels of uranium too high and the empty ones too low, so the real gap may be much wider."]}}, "run_times": {"this_calculation": ["VASP, MS2 single point, 22 runs: from 25 s (3 atoms, 7×7×7 k-mesh, light settings) to 2.0 h (6 atoms, 256 k-points, spin-polarised) on 4 vCPUs (AMD EPYC), summing to 7.3 h.", "The learned potential PET-OMat, finite-difference Hessian to precondition DFT's relaxation, 7 runs: from 6 s (6 atoms) to 11 s (3 atoms) on 4 vCPUs (AMD EPYC), summing to 59 s.", "VASP, MS2 relaxation, 3 runs (spin-polarised): from 2.5 min (3 atoms, 8×8×8 k-mesh, 3 steps) to 34 min (6 atoms, 108 k-points, 4 steps) on 4 vCPUs (AMD EPYC), summing to 50 min.", "VASP, MS2 relaxation, 3 runs (spin-polarised): from 2.0 min (3 atoms, 14×14×14 k-mesh, 3 steps) to 43 min (6 atoms, 256 k-points, 8 steps) on 16 vCPUs (AMD EPYC), summing to 47 min.", "VASP, MS2 relaxation, with its SCF unconverged, 2 runs (6 atoms, 108 k-points, spin-polarised): 17 to 27 min each on 16 vCPUs.", "VASP, check of an input that wasn't run, unfinished: 1 s on 16 vCPUs (Intel Xeon).", "VASP, MS2 single point with band energies (6 atoms, 256 k-points, bands at 186 k-points, spin-polarised): 8.1 min on 4 vCPUs (Intel Xeon).", "Together these used 57 vCPU-hours."]}}